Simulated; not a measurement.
{"formula": "Sc12Ni5Sb", "space_group": "Immm", "property": "plasma frequency and Fermi velocity", "method": {"name": "r²SCAN", "program": "The DFT code and BoltzTraP2 26.3.1", "known_error": "In our tests on 28 metals, its plasma frequencies missed the measured ones by 13% in the median and were mostly too high, most of all in the magnets Fe and FeSn, at 1.7 and 2.6 times the measured."}, "notes": ["BoltzTraP2 interpolated the bands from 1879 irreducible k-points. The sums over the Fermi surface are at 300 K, without spin–orbit coupling. The plasma frequency is Drude's, unscreened. All electrons are taken to have one mean free path λ, which isn't calculated. Correlations that make electrons heavier are left out.", "These are the figures of the magnetic order that is given, and can change much with that order.", "The remaining notes are on the crystal's structure and ground state.", "r²SCAN can give a metal moments that are too large, or that the real one lacks, and can choose the wrong order."], "caution": "The crystal's structure or ground state is in some doubt; see the notes after the results.", "values": {"plasma_frequency_eV": 1.68, "rms_fermi_velocity_1e5_m_per_s": 1.67, "resistivity_times_mean_free_path_1e-16_ohm_m2": 33.4, "lowest_plasma_frequency_eV": 1.45, "highest_plasma_frequency_eV": 1.93, "resistivity_times_mean_free_path_along_best_axis_1e-16_ohm_m2": 29.7, "resistivity_times_mean_free_path_along_worst_axis_1e-16_ohm_m2": 41.8, "spin_polarisation_of_current_percent": -6}, "structure": {"cell": {"a": 8.71, "b": 8.829, "c": 9.23}, "sites": [["Sc", "8l", 0, 0.1985, 0.2144], ["Sc", "8m", 0.3011, 0, 0.321], ["Sc", "8n", 0.2887, 0.1799, 0], ["Ni", "2a", 0, 0, 0], ["Ni", "4g", 0, 0.3596, 0], ["Ni", "4j", 0.5, 0, 0.1303], ["Sb", "2c", 0.5, 0.5, 0]], "relaxed_in": "r²SCAN", "starting_structure": "a calculated one from the Alexandria database"}, "ground_state": {"method": "r²SCAN", "program": "dft", "energy_above_hull_meV_per_atom": 0, "magnetic_order": "ferromagnetic", "kind_of_order_is_decided_in_this_method": false}, "notes_on_the_results": {"notes": ["The plasma frequency is 1.93 eV along b, 1.64 along a and 1.45 along c, with a root mean square of 1.68.", "The resistivity times λ is 29.7 × 10⁻¹⁶ Ω m² along b, 31.1 along a and 41.8 along c, with a harmonic mean of 33.4.", "The mean plasma frequency is 1.15 eV for the majority spin and 1.23 eV for the minority spin, which add in squares. In these sums the two spins have 0.44 and 0.33 states per eV and atom, with root-mean-square velocities of 1.51 and 1.85 × 10⁵ m/s. With one relaxation time, the current's spin polarisation is 6%, in favour of the minority spin.", "The remaining notes are on the crystal's structure and ground state.", "The magnetic order is undecided, since the lowest states are too close to rank with confidence."]}, "run_times": {"this_property": ["r²SCAN single point with band energies, 14 runs (18 atoms, 256 k-points, spin-polarised): from 70 s (bands at 375 k-points) to 3.0 min (bands at 320 k-points) on 16 vCPUs, summing to 27 min.", "BoltzTraP2, band interpolation and Boltzmann transport, 5 runs (18 atoms, 19 bands): from 5 s (46 irreducible k-points) to 22 s (1,879 irreducible k-points) on 4 vCPUs (Intel Xeon), summing to 47 s.", "Together these used 7.2 vCPU-hours."]}}